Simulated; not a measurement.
{"formula": "Pb3(PO4)2", "space_group": "R-3m", "property": "Bader charges", "method": {"name": "r²SCAN+rVV10, with Bader's analysis of the density", "program": "our DFT code", "known_error": "In our tests on over 100 crystals, our DFT code's and VASP's mean charges of an element differed by 0.01 e in the median, and by about 0.3 e at most, in perchlorates, where our DFT code's match a calculation with all the electrons."}, "notes": ["A Bader charge is not an oxidation state: in a salt it's usually smaller, and in an alloy it also counts how the atoms share the space.", "Our own script averages the atoms' charges, and gives any maximum of the density on a bond between two like atoms of a non-metal or metalloid to those atoms.", "The values leave out spin–orbit coupling.", "The remaining notes are on the crystal's structure and ground state.", "The gap in r²SCAN+rVV10 is typically 20 to 30% too narrow, by our tests.", "With spin–orbit coupling a gap in r²SCAN+rVV10 is usually too narrow, so it needn't be nearer the real one than the gap without."], "caution": "The crystal's structure or ground state is in some doubt; see the notes after the results.", "values": {"mean_charges_e": {"Pb": 1.53, "P": 3.85, "O": -1.54}, "mean_basin_volumes_Å3": {"Pb": 19.5, "P": 2.8, "O": 13.7}}, "structure": {"cell": {"a": 5.454, "c": 20.163}, "sites": [["Pb", "3a", 0, 0, 0], ["Pb", "6c", 0, 0, 0.2111], ["P", "6c", 0, 0, 0.4042], ["O", "6c", 0, 0, 0.3279], ["O", "18h", 0.1542, 0.8458, 0.5698]], "relaxed_in": "r²SCAN+rVV10", "starting_structure": "a calculated one from the Materials Project"}, "ground_state": {"method": "r²SCAN+rVV10", "program": "our DFT code", "energy_above_hull_meV_per_atom": 5, "magnetic_order": "none"}, "notes_on_the_results": {"notes": ["The remaining notes are on the crystal's structure and ground state.", "The crystal's relaxation began in space group C2/m with 13 atoms in the primitive cell, and ended within 0.03 Å of the higher symmetry of space group R-3m.", "The crystal lies 5 meV per atom above another structure of this formula, a measured one (COD 2102242) in space group C2/c."]}, "run_times": {"this_property": ["Our DFT code, r²SCAN+rVV10 single point with Bader charges (13 atoms, 240 k-points): 11 s on 16 vCPUs (AMD EPYC)."]}}